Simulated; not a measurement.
{"formula": "C2H2CuN3", "space_group": "P-1", "property": "relaxed structure and formation energy", "method": {"name": "r²SCAN+rVV10", "program": "dft", "known_error": "On molecular and organic crystals with hydrogen in our tests, none with a Hubbard U, it put 14 formation energies 0.1 eV per atom below their measured enthalpies, and made volumes 5% too small, on average. Its competing phases and elements may have used any of our builds. Put on one zero, their energies agreed within 0.13 meV per atom in nine of ten, but about one magnetic run in fifty ended in another state."}, "notes": ["The hull is built from a list of measured and predicted phases of these elements, in the same method. Most of those were relaxed by a learned potential and then loosely by DFT, which in a few left the potential's cell as it was.", "In our tests the cohesive energies of 22 transition metals missed by 0.4 eV per atom on average, and a compound carries its elements' errors in proportion.", "The formation energy leaves out zero-point energy, which matters with so much hydrogen.", "An organic compound can lie far above the hull and still keep, since its bonds change only over high barriers.", "The groups are judged by their atoms' distances, and leave out bonds to metals.", "A label such as Cu1 counts that element's sites, in the structure's order.", "The formation energy is relative to fcc Cu, graphite, N₂ molecules and H₂ molecules.", "Our list of phases has no other structure of this formula, so none was compared.", "The gap in r²SCAN+rVV10 is typically 20 to 30% too narrow, by our tests."], "values": {"formation_energy_eV_per_atom": 0.063, "energy_above_hull_meV_per_atom": 212, "cohesive_energy_eV_per_atom": 4.76, "band_gap_eV": 2.14, "gap_is_direct": false, "least_direct_gap_eV": 2.29, "density_g_per_cm3": 2.73, "volume_Å3_per_atom": 10.01, "magnetic_order": "none", "covalent_groups_of_non_metals_per_formula_unit": {"C2H2N3": 1}, "dimensions_of_bonding": 2, "is_polar": false, "nearest_neighbours_Å": {"C–H": 1.08, "C–N": 1.32, "Cu–N": 1.92}, "neighbours": {"Cu1, Cu2 and Cu4": "3 N at 1.92 to 1.97 Å [CuN₃ trigonal plane]", "Cu3": "3 N (2 at 1.93 and 1 at 1.96 Å) and 1 Cu at 2.89 Å [CuN₃ trigonal plane]", "C1, C2, C3, C4, C5, C6, C7 and C8": "1 H at 1.08 Å and 2 N at 1.32 to 1.35 Å (N–C–N 113°)", "N1, N2, N3, N5, N9, N10, N11 and N12": "1 C at 1.32 to 1.33 Å, 1 N at 1.38 Å (C–N–N 106°) and 1 Cu at 1.93 to 1.97 Å", "N4, N6, N7 and N8": "2 C at 1.35 Å (102 to 103° apart) and 1 Cu at 1.92 to 1.93 Å", "H1, H2, H3, H4, H5, H6, H7 and H8": "1 C at 1.08 Å"}, "lowest_mixture_of_other_formulas": [{"formula": "C3H6N6", "space_group": "P2_1/c", "share_of_atoms": 0.625, "formation_energy_eV_per_atom": -0.23}, {"formula": "N2", "space_group": "P4_2/mnm", "share_of_atoms": 0.125, "formation_energy_eV_per_atom": -0.047, "structure_is_from": "the Materials Project"}, {"formula": "C", "share_of_atoms": 0.125}, {"formula": "Cu", "share_of_atoms": 0.125}], "energy_above_that_mixture_meV_per_atom": 212}, "measured": ["Measured at an unlisted temperature: a = 8.002 Å, b = 8.596 Å, c = 10.591 Å, α = 79.65°, β = 79.04° and γ = 78.86° (Zhang et al., Journal of the American Chemical Society, 2005; COD 4100612). The relaxed volume is 7.7% smaller. In the measured cell, the relaxed fractional coordinates put every atom but H within 0.14 Å of its measured place, and every H within 0.27 Å. A measured place of H is often rough, above all where it was found with X-rays, which hardly see H and put it too near the atom that it is bonded to.", "Measured: volume 10.84 Å³/atom (293 K, diffraction)."], "structure": {"cell": {"a": 7.593, "b": 8.417, "c": 10.453, "alpha": 79.82, "beta": 78.66, "gamma": 81.54}, "sites": [["Cu", "2i", 0.0796, 0.1631, 0.472], ["Cu", "2i", 0.1755, 0.6053, 0.7564], ["Cu", "2i", 0.3604, 0.9185, 0.9714], ["Cu", "2i", 0.4153, 0.3222, 0.2648], ["C", "2i", 0.0556, 0.1429, 0.094], ["C", "2i", 0.1773, 0.6031, 0.3701], ["C", "2i", 0.217, 0.016, 0.23], ["C", "2i", 0.2371, 0.0893, 0.7205], ["C", "2i", 0.2599, 0.4675, 0.0208], ["C", "2i", 0.3068, 0.4517, 0.5151], ["C", "2i", 0.3425, 0.9211, 0.5902], ["C", "2i", 0.4159, 0.3358, 0.876], ["N", "2i", 0.0002, 0.2087, 0.2033], ["N", "2i", 0.1061, 0.1257, 0.2921], ["N", "2i", 0.117, 0.6657, 0.4807], ["N", "2i", 0.1915, 0.0212, 0.1052], ["N", "2i", 0.2029, 0.5664, 0.5756], ["N", "2i", 0.2305, 0.0598, 0.5989], ["N", "2i", 0.2804, 0.4578, 0.8911], ["N", "2i", 0.297, 0.4688, 0.3859], ["N", "2i", 0.3461, 0.9776, 0.7832], ["N", "2i", 0.3732, 0.3605, 0.0821], ["N", "2i", 0.4155, 0.8677, 0.6973], ["N", "2i", 0.4748, 0.2736, 0.9873], ["H", "2i", -0.004, 0.1812, 0.0062], ["H", "2i", 0.135, 0.6552, 0.2774], ["H", "2i", 0.1634, 0.1932, 0.7627], ["H", "2i", 0.1604, 0.5524, 0.07], ["H", "2i", 0.3186, 0.9338, 0.2744], ["H", "2i", 0.3696, 0.8587, 0.5055], ["H", "2i", 0.3909, 0.3552, 0.5642], ["H", "2i", 0.4715, 0.2935, 0.7832]], "relaxed_in": "r²SCAN+rVV10", "before_relaxation": {"source": "a measured one from the Crystallography Open Database", "space_group": "P-1", "cell": {"a": 8.002, "b": 8.596, "c": 10.591, "alpha": 79.65, "beta": 79.04, "gamma": 78.86}, "sites": [["Cu", "2i", 0.0809, 0.1684, 0.4767], ["Cu", "2i", 0.1697, 0.6032, 0.7541], ["Cu", "2i", 0.3536, 0.9148, 0.9765], ["Cu", "2i", 0.4166, 0.3248, 0.2589], ["C", "2i", 0.0646, 0.1453, 0.0998], ["C", "2i", 0.1743, 0.5974, 0.3696], ["C", "2i", 0.2202, 0.02, 0.234], ["C", "2i", 0.2272, 0.0805, 0.7258], ["C", "2i", 0.2666, 0.4696, 0.0145], ["C", "2i", 0.3074, 0.4513, 0.5118], ["C", "2i", 0.3398, 0.9202, 0.5946], ["C", "2i", 0.4149, 0.3362, 0.8725], ["N", "2i", 0.0089, 0.2119, 0.2067], ["N", "2i", 0.1125, 0.1284, 0.2959], ["N", "2i", 0.1144, 0.6599, 0.4784], ["N", "2i", 0.1979, 0.0239, 0.1114], ["N", "2i", 0.2034, 0.564, 0.5721], ["N", "2i", 0.2261, 0.0558, 0.6046], ["N", "2i", 0.2843, 0.4594, 0.8867], ["N", "2i", 0.296, 0.4661, 0.3841], ["N", "2i", 0.3331, 0.9689, 0.7889], ["N", "2i", 0.3766, 0.3618, 0.0768], ["N", "2i", 0.408, 0.8637, 0.702], ["N", "2i", 0.4735, 0.2733, 0.9824], ["H", "2i", 0.0165, 0.179, 0.0241], ["H", "2i", 0.1361, 0.6399, 0.291], ["H", "2i", 0.1602, 0.1675, 0.762], ["H", "2i", 0.1847, 0.5453, 0.0549], ["H", "2i", 0.3047, 0.9469, 0.2723], ["H", "2i", 0.368, 0.8708, 0.5204], ["H", "2i", 0.3815, 0.3695, 0.5531], ["H", "2i", 0.4594, 0.2991, 0.7936]]}}, "notes_on_the_results": {"notes": ["DFT reaches this structure both by itself and after a learned potential has taken the relaxation's first steps. No distortion of lower symmetry was looked for, except any that an order of spins or orbitals brings, so the crystal may be unstable against one.", "Its volume ends 8% smaller than in the measured structure from which it began. The calculation leaves out thermal and zero-point expansion.", "The strongest bonds, judged by their lengths, form layers, and the shortest contact between those is N–H at 2.76 Å. Between atoms other than H it is Cu–N at 2.97 Å.", "The relaxed crystal is itself among the listed phases, and the Materials Project or the COD lists a sample in its space group.", "No moments survive from a start with parallel spins.", "The band gap is indirect, from Γ to the zone-boundary point k = (0.5, 0, 0.5). The least direct gap lies at the zone-boundary point k = (0.5, 0, 0.5). Here k is in the reciprocal axes of the conventional cell."]}, "run_times": {"relaxation_and_ground_state": ["The learned potential PET-MAD, first guess at the structure, which DFT may not use (64 atoms): 44 s on 4 vCPUs (AMD EPYC).", "r²SCAN+rVV10 single point, 3 runs (64 atoms): from 21 s (18 k-points, spin-polarised) to 29 s (72 k-points) on 16 vCPUs (AMD EPYC), summing to 72 s.", "r²SCAN+rVV10 relaxation, 3 runs (64 atoms): from 24 s (12 k-points, 7 steps) to 37 s (18 k-points, 10 steps) on 16 vCPUs (AMD EPYC), summing to 97 s.", "r²SCAN+rVV10 single point with band energies, 2 runs (64 atoms, 18 k-points): 23 s (bands at 37 k-points) and 46 s (bands at 81 k-points) on 16 vCPUs (AMD EPYC).", "Together these used 66 vCPU-minutes."]}}